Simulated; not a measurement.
{"formula": "MgCd7Te8", "space_group": "F-43m", "property": "surface energy and band edges", "of": {"face": "(2 1 0)", "terminations": ["half a plane of Te, with 4 Cd at 0.72 Å beneath it as cut", "half a plane of Te, with MgCd3 at 0.72 Å beneath it as cut"]}, "method": {"name": "r²SCAN+rVV10 on a slab, with HSE06 for the band edges that are marked so", "program": "dft", "known_error": "In our tests on ten faces, ionisation energies were on average 0.4 eV off in HSE06 and 0.8 in r²SCAN, and up to 1.1 and 1.7 too low (MgO), and seven faces' affinities 0.3 and 0.4 eV off on average, and up to 0.9 and 1.2; the surface energy is untested."}, "notes": ["The band edges are the crystal's own, and leave out the face's states in the gap, which either side may hold.", "The cut leaves half of one plane on each side, and a face that ends in a whole plane can have very different values.", "The cut breaks 7.9 Cd–Te (2.82 Å) and 0.5 Mg–Te (2.79 Å) bonds per nm², for the two new faces together.", "The slab's two sides differ, so its energy and stress are their means, and any pair of numbers is in the order of the terminations.", "The slab is bare and stoichiometric. A learned potential (PET-OMat) chose its cut and starting positions, from which r²SCAN+rVV10 relaxed it, with its middle held. A reconstruction may have been missed.", "The remaining notes are on the crystal's structure and ground state.", "The gap in r²SCAN+rVV10 is typically 20 to 30% too narrow, by our tests.", "With spin–orbit coupling a gap in r²SCAN+rVV10 is usually too narrow, so it needn't be nearer the real one than the gap without."], "caution": "Some of these results are doubtful; see the notes after them.", "structure": {"cell": {"a": 13.013}, "sites": [["Mg", "4a", 0, 0, 0], ["Cd", "4b", 0.5, 0.5, 0.5], ["Cd", "24g", 0.0007, 0.25, 0.25], ["Te", "16e", 0.1236, 0.1236, 0.1236], ["Te", "16e", 0.625, 0.625, 0.625]], "relaxed_in": "r²SCAN+rVV10", "starting_structure": "an ordered model of a disordered alloy, made by putting other elements into a structure from the Materials Project or the Crystallography Open Database and relaxing it with the learned potential PET-OMat", "slab": {"atoms": 96, "thickness_A": 17.5, "surface_cell": {"a": 13.01, "b": 15.94, "gamma": 114.1}}}, "values": {"mean_surface_energy_J_per_m2": 0.58, "ionisation_energy_eV": [6.06, 5.99], "electron_affinity_eV": [4.69, 4.62], "ionisation_energy_hse06_eV": [6.3, 6.23], "electron_affinity_hse06_eV": [4.54, 4.47], "filled_surface_states_above_valence_top_eV": 0.91, "mean_tensile_surface_stress_averaged_over_directions_N_per_m": 0.2, "outer_atoms_move_out_from_slab_middle_A": [{"Te": {"least": 0.19, "greatest": 0.31}}, {"Te": 0.16}]}, "ground_state": {"method": "r²SCAN+rVV10", "program": "dft", "energy_above_hull_meV_per_atom": 1, "magnetic_order": "none"}, "notes_on_the_results": {"notes": ["Relaxing moves Cd atoms by up to 1.4 Å, so the values are of a face that has rearranged, and may no longer end as it was cut.", "The values leave out spin–orbit coupling, which takes the crystal's gap from 1.37 to 1.11 eV, and can move both band edges.", "Another cut of this face gives 0.58 J/m², as the mean of its two sides.", "Another cut of this face, which the learned potential puts about as low or lower, wasn't calculated to the end or failed a check.", "The remaining notes are on the crystal's structure and ground state.", "The ground state's band edges weren't searched for again with spin–orbit coupling, so its gap with that may be too wide."]}, "run_times": {"this_property": ["The learned potential PET-OMat, first guess at the structure, which DFT may not use (16 atoms): 8 s on 4 vCPUs (Intel Xeon).", "The learned potential PET-OMat, screening and relaxations of candidate slabs, 4 runs (at most 128 atoms): from 54 s (1 face) to 3.6 min (7 faces) on 16 vCPUs, summing to 7.0 min.", "r²SCAN+rVV10 single point, 26 runs: from 15 s (32 atoms, 9 k-points, cell with vacuum) to 11 min (96 atoms, 20 k-points, cell with vacuum) on 16 vCPUs, summing to 67 min.", "r²SCAN+rVV10 single point, 4 runs: from 26 s (16 atoms, 36 k-points) to 63 s (16 atoms, 72 k-points) on 4 vCPUs (AMD EPYC), summing to 2.6 min.", "r²SCAN+rVV10 relaxation in a fixed cell, 10 runs (4 k-points, cell with vacuum): from 45 s (48 atoms, 4 steps) to 6.0 min (96 atoms, 7 steps) on 16 vCPUs, summing to 25 min.", "r²SCAN+rVV10 single point with band energies, 5 runs (cell with vacuum): from 48 s (48 atoms, 9 k-points, bands at 8 k-points) to 11 min (96 atoms, 6 k-points, bands at 14 k-points) on 16 vCPUs, summing to 30 min.", "r²SCAN+rVV10 single point with band energies, 2 runs (16 atoms, bands at 1 k-point): 10 s (16 k-points) and 14 s (3×3×3 k-mesh) on 4 vCPUs (AMD EPYC).", "HSE06 single point (16 atoms, 3×3×3 k-mesh): 21 s on 16 vCPUs (AMD EPYC).", "HSE06 single point, 3 runs (cell with vacuum): from 15 min (32 atoms, 4 k-points) to 43 min (48 atoms, 2 k-points) on 16 vCPUs (AMD EPYC), summing to 85 min.", "HSE06 single point (64 atoms, 4 k-points, cell with vacuum): 4.8 h on 32 vCPUs (Intel Xeon).", "HSE06 single point, out of memory (64 atoms, 4 k-points, cell with vacuum): 19 s on 16 vCPUs (AMD EPYC).", "Together these used 213 vCPU-hours.", "These runs were for 8 cuts of its faces together."]}}